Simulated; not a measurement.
{"formula": "NiV2O6", "space_group": "P-1", "property": "band gap", "method": {"name": "HSE06, without phonons or spin–orbit coupling", "program": "dft", "known_error": "In our tests on 44 magnetic insulators of 3d metals, HSE06 missed the measured gap, mostly an edge of absorption, by 0.7 eV on average, and was usually too wide."}, "notes": ["The least direct gap is taken within one spin.", "Excitations within a partly filled d shell can absorb light far below this gap.", "Coordinates of k are in the reciprocal axes of the conventional cell.", "The remaining notes are on the crystal's structure and ground state.", "r²SCAN+U can choose the wrong magnetic order, or give one to a crystal that really has none."], "caution": "The crystal's structure or ground state is in some doubt; see the notes after the results.", "values": {"band_gap_eV": 3.26, "gap_type": "indirect", "valence_top_at": "zone-boundary point k = (0, 0.5, 0)", "conduction_bottom_at": "zone-boundary point k = (0.5, 0, 0)", "least_direct_gap_eV": 3.3, "least_direct_gap_at": "zone-boundary point k = (0.5, −0.5, 0)", "sizes_of_the_largest_moments_within_atomic_spheres_μB": {"Ni": 1.69}}, "structure": {"cell": {"a": 4.793, "b": 7.142, "c": 8.793, "alpha": 102.13, "beta": 90.19, "gamma": 94.42}, "sites": [["Ni", "1a", 0, 0, 0], ["Ni", "2i", 0.0082, 0.0132, 0.6671], ["V", "2i", 0.1176, 0.5828, 0.7632], ["V", "2i", 0.4527, 0.7151, 0.107], ["V", "2i", 0.4545, 0.7145, 0.4688], ["O", "2i", 0.1109, 0.8236, 0.8013], ["O", "2i", 0.1699, 0.8476, 0.1402], ["O", "2i", 0.1691, 0.8458, 0.4807], ["O", "2i", 0.2079, 0.5252, 0.2541], ["O", "2i", 0.2948, 0.5237, 0.5852], ["O", "2i", 0.2946, 0.526, 0.9225], ["O", "2i", 0.3442, 0.1662, 0.3914], ["O", "2i", 0.3458, 0.1648, 0.9912], ["O", "2i", 0.3655, 0.2114, 0.7002]], "relaxed_in": "r²SCAN+U (U = 2.4 eV on Ni and 1 eV on V)", "starting_structure": "a measured one from the Crystallography Open Database"}, "ground_state": {"method": "r²SCAN+U", "program": "dft", "energy_above_hull_meV_per_atom": 0, "band_gap_eV": 2.22, "magnetic_order": "ferromagnetic", "kind_of_order_is_decided_in_this_method": false}, "notes_on_the_results": {"notes": ["Both edges belong to the majority spin.", "The remaining notes are on the crystal's structure and ground state.", "The magnetic order is undecided, since the lowest states are too close to rank with confidence.", "The gap depends on the order: in r²SCAN+U and on the same k-points, another state, with opposed spins and no net moment, has a gap that is 0.09 eV wider."]}, "run_times": {"this_property": ["HSE06 single point with band energies (27 atoms, 30 k-points, bands at 3 k-points, spin-polarised): 16 min on 16 vCPUs (Intel Xeon)."]}}